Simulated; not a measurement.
{"material": "amorphous Sb₃₇Ge₃₂Te₃₁", "family": "selector and phase-change alloys", "design": {"base": "Ge", "second": "Sb", "second_percent": 37, "third": "Te", "third_percent": 31, "fourth": null, "fourth_percent": 0}, "nominal_atomic_percent": {"Ge": 32.0, "Sb": 37.0, "Te": 31.0}, "method": "One cell of this glass, which learned potentials quenched from the melt and DFT then relaxed. One cell's values scatter about the glass's. The melts were cooled under a load, which was chosen to bring six trial glasses near their measured densities. So fast a quench leaves more disorder than a real glass has, and the composition may really crystallise or unmix. VASP then calculated the cells in r²SCAN+rVV10 at one k-point, without spin. A cell counts as relaxed if no force is over 0.15 eV/Å. A learned potential proposes how the ions follow a strain or a field, and directions in which it slides are pinned. That can leave one cell's modulus a fifth too high. The moduli are Voigt's averages, an upper bound. Neighbours are counted within 0.4 Å of the sum of their covalent radii but not across four-membered rings, and their means are over the atoms. The mean bond length averages each kind of bond's median. The formation energy is from the elements' crystals and molecules, whose runs had their own cutoff and k-meshes, with no correction. The electrons' responses are plain r²SCAN's. The spectrum is of independent electrons on a finer mesh, with the empty bands raised by HSE06's shift. Tauc's line is fitted where α is 100,000 to 400,000 per cm. The index is at 1550 nm, from that spectrum alone. The index leaves out the defects' absorption, below the Tauc gap or under 0.25 eV in r²SCAN. A nearly gapless cell's index can be a fifth from the others'.", "check_against_measurements": {"summary": "Against measurements on chalcogenide films and glasses, this method's mean error, and its root-mean-square error in a change, were: density 3% low and 4% (32 cases, and 1 with no value); Young's modulus 14% low and 20% (32 cases); index 7% high and 11% (18 cases); dielectric constant κ 4% high and 24% (8 cases, and 2 with no value); Tauc gap 22% low and 29% (27 cases). Over amorphous materials of all sorts, they were 1% high and 2% for 50 bond lengths, and 1% high and 13% for 53 coordination numbers. Between like materials the Tauc gap did no better than predicting no change. There were too few cases to judge dielectric constant κ. No formation energy or thermal conductivity was compared.", "properties": {"density": {"bar": "met", "least_change_taken_as_resolved": "10%"}, "Young's modulus": {"bar": "missed, with an error in a change of 20%, against a bar of 13% and 44% for predicting no change", "least_change_taken_as_resolved": "22%"}, "refractive index": {"bar": "missed, with an error in a change of 11%, against a bar of 3.5% and 22% for predicting no change", "least_change_taken_as_resolved": "13%"}, "mean bond length": {"bar": "missed, with an error in a change of 2.7% among films, against a bar of 2% and 22% for predicting no change", "least_change_taken_as_resolved": "4%"}, "mean coordination number": {"bar": "missed, with an error in a change of 13% (15% among films), against a bar of 10% and 69% for predicting no change", "least_change_taken_as_resolved": "17%"}}, "failed": {"Tauc gap, between like materials": "an error in a change of 29%, against a bar of 9% and 24% for predicting no change"}}, "atoms_in_the_cell": {"Ge": 31, "Sb": 36, "Te": 30}, "density_g_per_cm3": 5.81, "youngs_modulus_gpa": 35.307, "mean_coordination": 3.196, "mean_bond_length_angstrom": 2.754, "formation_energy_ev_per_atom": 0.096, "bulk_modulus_gpa": 26.711, "shear_modulus_gpa": 13.795, "failures": [], "structure_from_the_learned_potential": {"cubic_cell_side_angstrom": 14.298, "positions_angstrom": {"Ge": [[3.944, 12.653, 7.474], [3.795, 3.702, 2.26], [11.902, 0.701, 3.752], [12.532, 2.054, 13.218], [9.793, 8.728, 9.345], [11.539, 14.091, 13.94], [4.894, 5.348, 7.654], [12.427, 9.905, 3.858], [6.959, 6.202, 3.115], [2.288, 11.188, 3.888], [0.594, 4.437, 13.681], [10.57, 4.314, 3.072], [2.04, 2.43, 3.36], [11.594, 11.878, 0.763], [13.069, 10.445, 7.577], [9.999, 7.269, 5.389], [7.117, 5.55, 8.697], [14.009, 8.038, 4.467], [12.136, 3.011, 4.52], [5.08, 3.719, 5.811], [4.823, 5.206, 3.864], [6.996, 12.299, 9.412], [13.795, 14.061, 7.053], [11.568, 11.19, 5.78], [9.358, 7.347, 11.434], [13.956, 13.889, 3.1], [7.977, 9.053, 0.96], [1.658, 0.924, 11.795], [8.847, 5.355, 4.455], [11.083, 6.471, 13.736], [8.597, 3.725, 9.522]], "Sb": [[5.088, 14.116, 3.082], [3.409, 7.55, 7.115], [4.957, 5.791, 12.987], [10.095, 0.495, 1.784], [9.365, 11.923, 2.599], [7.745, 3.442, 5.936], [5.559, 2.046, 1.2], [3.497, 9.045, 2.506], [10.205, 8.658, 2.917], [5.949, 9.156, 6.549], [12.488, 6.635, 6.278], [7.634, 0.172, 13.414], [9.885, 13.38, 11.963], [3.492, 1.232, 5.238], [1.193, 0.869, 1.362], [13.023, 12.548, 11.105], [0.243, 4.245, 4.229], [11.522, 9.528, 13.81], [12.379, 8.16, 8.775], [11.317, 13.815, 6.067], [0.373, 12.224, 8.79], [9.096, 3.164, 1.169], [9.572, 11.432, 8.992], [11.516, 3.535, 7.12], [1.5, 3.663, 6.735], [13.846, 2.161, 8.234], [2.762, 6.854, 4.313], [8.975, 10.669, 6.268], [0.054, 3.016, 11.446], [2.908, 9.903, 12.885], [8.312, 7.574, 7.441], [2.558, 5.832, 11.392], [13.807, 11.414, 2.117], [9.418, 1.628, 8.041], [5.169, 1.405, 10.43], [1.282, 13.55, 5.146]], "Te": [[6.697, 7.099, 10.781], [5.196, 8.497, 13.872], [3.78, 2.02, 12.977], [2.5, 0.319, 9.43], [4.679, 11.545, 5.063], [2.454, 8.465, 10.466], [13.543, 6.438, 12.624], [11.133, 1.039, 10.302], [2.662, 5.512, 0.768], [8.116, 13.054, 5.11], [0.763, 6.013, 8.047], [1.258, 8.82, 0.602], [13.294, 9.763, 11.634], [7.392, 2.935, 11.728], [3.665, 3.967, 9.502], [13.428, 3.135, 1.197], [3.06, 12.764, 1.603], [5.829, 13.048, 11.736], [8.939, 9.841, 12.771], [7.538, 1.856, 3.656], [10.698, 5.182, 9.886], [0.853, 13.004, 12.908], [10.529, 3.798, 13.074], [4.995, 10.628, 9.098], [6.57, 8.72, 3.671], [7.083, 12.158, 0.991], [6.236, 14.263, 7.741], [0.9, 9.674, 6.214], [7.883, 6.254, 0.66], [11.939, 6.37, 2.138]]}}, "structure_relaxed_by_dft": {"cubic_cell_side_angstrom": 14.407, "positions_angstrom": {"Ge": [[3.984, 12.74, 7.497], [3.826, 3.733, 2.35], [12.101, 0.642, 3.918], [12.707, 2.097, 13.07], [9.805, 8.848, 9.418], [11.745, 14.181, 13.871], [5.09, 5.425, 7.677], [12.567, 9.933, 3.905], [6.983, 6.238, 3.257], [2.362, 11.104, 3.994], [0.904, 4.448, 13.695], [10.614, 4.242, 3.138], [2.012, 2.469, 3.413], [11.741, 11.984, 0.643], [13.164, 10.485, 7.696], [10.199, 7.158, 5.512], [7.232, 5.665, 8.856], [14.235, 8.133, 4.561], [12.234, 2.983, 4.587], [5.152, 3.566, 6.02], [4.929, 5.074, 4.064], [6.999, 12.459, 9.484], [13.923, 14.15, 7.09], [11.66, 11.204, 5.846], [9.452, 7.492, 11.58], [14.121, 13.962, 3.112], [8.154, 9.059, 1.156], [1.573, 1.241, 11.672], [8.916, 5.34, 4.51], [11.197, 6.352, 13.838], [8.718, 3.779, 9.536]], "Sb": [[4.97, 14.104, 2.907], [3.568, 7.599, 7.216], [5.068, 6.121, 13.231], [10.512, 0.582, 1.754], [9.427, 12.396, 2.432], [7.857, 3.303, 5.863], [5.45, 2.022, 1.138], [3.331, 8.815, 2.588], [10.398, 8.514, 3.022], [6.014, 9.223, 6.586], [12.774, 6.662, 6.429], [7.661, 0.48, 13.373], [9.848, 13.555, 12.042], [3.419, 1.046, 5.192], [1.26, 0.893, 1.398], [13.105, 12.721, 11.185], [0.16, 4.302, 4.262], [11.644, 9.582, 13.905], [12.395, 8.201, 8.879], [11.395, 13.85, 6.214], [0.375, 12.31, 8.888], [9.106, 3.068, 1.245], [9.593, 11.599, 9.064], [11.631, 3.58, 7.145], [1.559, 3.684, 6.684], [14.018, 2.217, 8.185], [2.845, 6.684, 4.556], [9.017, 10.755, 6.348], [14.329, 3.352, 11.247], [2.474, 9.828, 13.117], [8.388, 7.622, 7.456], [2.646, 5.881, 11.578], [13.894, 11.495, 2.09], [9.53, 1.64, 8.002], [5.114, 1.545, 10.388], [1.268, 13.495, 5.19]], "Te": [[6.793, 7.27, 10.898], [5.086, 8.901, 13.826], [3.689, 2.264, 12.974], [2.496, 0.384, 9.395], [4.756, 11.621, 5.094], [2.323, 8.474, 10.586], [13.702, 6.46, 12.898], [11.143, 1.059, 10.377], [2.824, 5.747, 1.011], [8.188, 13.094, 5.061], [0.711, 5.941, 8.163], [0.97, 8.57, 0.835], [13.436, 9.959, 11.769], [7.332, 3.088, 11.714], [3.632, 4.162, 9.511], [13.658, 3.001, 1.047], [2.996, 12.521, 1.595], [5.866, 13.321, 11.793], [8.979, 9.943, 12.998], [7.421, 1.711, 3.57], [10.823, 5.268, 9.984], [0.843, 13.453, 12.936], [10.6, 3.712, 13.223], [5.051, 10.754, 9.174], [6.526, 8.773, 3.713], [7.129, 12.464, 0.854], [6.253, 14.377, 7.797], [0.95, 9.745, 6.386], [7.972, 6.319, 0.777], [12.048, 6.268, 2.141]]}}, "run_times": ["melt and quench on a learned NEP in LAMMPS, and an anneal on PET-MAD-S 1.6, 6 runs (97 to 103 atoms): 1,088 to 2,342 s each on 4 vCPUs (AMD EPYC).", "r²SCAN+rVV10 relaxation in VASP, 6 runs (97 to 103 atoms): 680 to 4,116 s each on 16 vCPUs (AMD EPYC, Intel Xeon).", "a step, with no result, 4 runs: 81 to 4,896 s each on 16 vCPUs (AMD EPYC, Intel Xeon).", "r²SCAN+rVV10 elastic constants in VASP, 6 runs (97 to 103 atoms): 747 to 1,339 s each on 16 vCPUs (AMD EPYC).", "HSE06 levels in VASP, 4 runs (97 to 103 atoms): 156 to 261 s each on 16 vCPUs (AMD EPYC, Intel Xeon).", "r²SCAN optical spectrum in VASP, 4 runs (97 to 103 atoms): 524 to 937 s each on 16 vCPUs (AMD EPYC)."]}